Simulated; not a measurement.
{"formula": "BaSi2O5", "space_group": "C2/c", "property": "Seebeck coefficient against doping and temperature", "of": {"carriers": "electrons"}, "method": {"name": "Boltzmann equation at a constant relaxation time, on r²SCAN's bands with spin–orbit coupling", "program": "The DFT code and BoltzTraP2 26.3.1", "known_error": "In our only tests with gaps over 1 eV in r²SCAN, on three oxides and TiCoSb, whose gaps reach 2.2 eV, it fell short of all 14 measured coefficients, typically by a third. Our checks add no k-points between the lines that a note describes, so a value can occasionally be off by several times what they show, above all where many bands cross near an edge, as in a supercell."}, "notes": ["Each mass is that of one parabolic band with as many electrons and the same conductivity or Seebeck coefficient.", "The values without an axis are for grains of all orientations side by side. In so low a symmetry the axes are the conductivity's principal ones, which are found anew at each doping and temperature.", "While one sign of carrier conducts, the coefficient depends on how the relaxation time changes with energy, and not on its length. The second set of values has scattering in proportion to the density of states, which in doped crystals missed measurements by more, nearly always falling short, and sometimes had the wrong sign.", "The highest power factor is sought among the dopings of 10¹⁷ to 10²¹ per cm³ that give the coefficient the carriers' own sign, and leave the Fermi level within 0.5 eV of the gap.", "Doping only moves the Fermi level in the static crystal's bands, which is crude at 10²¹ per cm³. Phonon drag and polarons are left out, and whether the crystal can be so doped or so heated isn't calculated.", "The remaining notes are on the crystal's structure and ground state.", "The gap in r²SCAN is typically 20 to 30% too narrow, by our tests."], "structure": {"cell": {"a": 23.231, "b": 4.657, "c": 13.655, "beta": 97.53}, "sites": [["Ba", "4a", 0, 0, 0], ["Ba", "8f", 0.1638, 0.4523, 0.4362], ["Si", "8f", 0.0664, 0.1069, 0.7711], ["Si", "8f", 0.1022, 0.4116, 0.1504], ["Si", "8f", 0.237, 0.3758, 0.1795], ["O", "4e", 0, 0.77, 0.25], ["O", "8f", 0.0705, 0.4665, 0.5498], ["O", "8f", 0.0693, 0.1217, 0.1807], ["O", "8f", 0.0864, 0.0064, 0.3789], ["O", "8f", 0.1077, 0.3792, 0.7476], ["O", "8f", 0.1687, 0.322, 0.1355], ["O", "8f", 0.2297, 0.0072, 0.9061], ["O", "8f", 0.2369, 0.4354, 0.7806]], "relaxed_in": "r²SCAN", "starting_structure": "a measured one from the Crystallography Open Database"}, "values": {"net_doping_per_cm3": [1e+18, 1e+19, 1e+20, 1e+21], "seebeck_coefficient_microvolt_per_K": {"300 K": [-400, -209, null, null], "600 K": [-489, -294, -120, null], "900 K": [-541, -344, -159, null]}, "seebeck_coefficient_with_scattering_by_density_of_states_microvolt_per_K": {"300 K": [-355, -169, null, null], "600 K": [-442, -248, null, null], "900 K": [-492, -296, -117, null]}, "seebeck_coefficient_by_axis_microvolt_per_K": {"best conducting": {"300 K": [-400, -209, null, null], "600 K": [-489, -294, null, null], "900 K": [null, null, null, null]}, "second": {"300 K": [-400, -209, null, null], "600 K": [-490, -295, null, null], "900 K": [-540, -343, null, null]}, "third": {"300 K": [-399, -209, null, null], "600 K": [-488, -293, null, null], "900 K": [null, null, null, null]}}, "conductivity_over_relaxation_time_1e18_per_ohm_m_s": {"300 K": [0.057, 0.57, null, null], "600 K": [0.056, 0.56, null, null], "900 K": [null, null, null, null]}, "conductivity_over_relaxation_time_by_axis_1e18_per_ohm_m_s": {"best conducting": {"300 K": [0.059, 0.58, null, null], "600 K": [0.057, 0.57, null, null], "900 K": [null, null, null, null]}, "second": {"300 K": [0.058, 0.58, 5.6, null], "600 K": [0.057, 0.56, null, null], "900 K": [0.055, 0.55, null, null]}, "third": {"300 K": [0.056, 0.55, 5.3, null], "600 K": [0.054, 0.54, null, null], "900 K": [null, null, null, null]}}, "fermi_level_above_the_conduction_band_bottom_eV": {"300 K": [-0.05, 0.01, 0.15, null], "600 K": [-0.17, -0.04, 0.14, null], "900 K": [-0.3, -0.11, 0.12, null]}, "conductivity_mass_in_electron_masses": {"300 K": [0.49, 0.49, null, null], "600 K": [0.5, 0.51, null, null], "900 K": [null, null, null, null]}, "seebeck_mass_in_electron_masses": {"300 K": [0.48, 0.48, null, null], "600 K": [0.48, 0.48, 0.49, null], "900 K": [0.48, 0.48, 0.48, null]}, "highest_power_factor_over_relaxation_time_1e10_W_per_m_K2_s": {"300 K": null, "600 K": null, "900 K": null}, "doping_at_that_power_factor_per_cm3": {"300 K": null, "600 K": null, "900 K": null}, "seebeck_coefficient_at_that_power_factor_microvolt_per_K": {"300 K": null, "600 K": null, "900 K": null}, "gap_of_these_bands_eV": 5.47}, "ground_state": {"method": "r²SCAN", "program": "dft", "energy_above_hull_meV_per_atom": 0, "magnetic_order": "none"}, "notes_on_the_results": {"notes": ["The bands have a gap of 5.47 eV, against a gap of 5.47 eV without spin–orbit coupling.", "The sums count the calculated bands' states within 1.2 eV of the band edges, with BoltzTraP2's limit on the Fermi function's argument (fd._FD_XMAX) set to 60. For the second set, our script finds the mean squared velocity at each energy in bins of 0.005 meV, on up to eight randomly shifted k-meshes.", "BoltzTraP2 interpolated the bands from 874 k-points that symmetry leaves distinct, and misses further points near the edges by about 1 meV. The crystal's lattice planes lie up to 13.5 Å apart, so each k-point near a band edge was put on a line of 16 across the zone, at right angles to those planes. As a check, the sums were repeated with lines of half as many, and with a Fourier series that is smoother from one line to the next, each time with other random shifts. That changes the given tables of Seebeck coefficients and conductivities by 5% or less, with a coefficient's size taken as at least 86 μV/K and at most 500. Any that it changes by over 5%, or doesn't give, is null, as is an axis's coefficient wherever its conductivity is. So is any mass or power factor that rests on one, or itself changes by over 10%, or whose best doping isn't settled.", "A Seebeck coefficient is also null where the Fermi level would lie over 0.5 eV beyond the gap, which wasn't calculated."]}, "run_times": {"this_property": ["r²SCAN+SOC single point with band energies, 3 runs (48 atoms, 15 k-points): from 63 s (bands at 20 k-points) to 2.2 min (bands at 69 k-points) on 16 vCPUs (AMD EPYC), summing to 4.9 min.", "r²SCAN+SOC single point with band energies, 6 runs (48 atoms, 15 k-points): from 4.2 min to 6.3 min (both of those: bands at 129 k-points) on 16 vCPUs (Intel Xeon), summing to 28 min.", "BoltzTraP2, band interpolation and Boltzmann transport, 3 runs (48 atoms, 30 bands): from 18 s (442 irreducible k-points) to 28 s (874 irreducible k-points) on 4 vCPUs (AMD EPYC), summing to 73 s.", "Together these used 8.9 vCPU-hours."]}}